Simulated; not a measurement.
{"formula": "C4H6O6", "space_group": "P-1", "property": "effective masses", "method": {"name": "r²SCAN+rVV10 without spin–orbit coupling or phonons, as the bare bands' conductivity masses, averaged over each edge's carriers at 300 K", "program": "The DFT code and BoltzTraP2 26.3.1"}, "notes": ["A carrier's mass is the harmonic mean over directions.", "The distance to the next band is the least at one k-point, among the states within 0.1 eV of the edge.", "Coordinates of k are in the reciprocal axes of the conventional cell.", "The remaining notes are on the crystal's structure and ground state.", "In a crystal of molecules, the gap in r²SCAN+rVV10 was typically 35 to 45% narrower than by G₀W₀ in our tests."], "caution": "Some of these results are doubtful; see the notes after them.", "values": {"electron_mass_mₑ": 2.3, "electron_masses_by_direction_mₑ": {"at 4° from [011]": 0.85, "at 6° from a": 8.3, "at 25° from [01−1]": 29}, "electron_density_of_states_mass_mₑ": 7.1, "effective_density_of_conduction_states_at_300_K_per_cm3": 4.8e+20, "conduction_bottom_at": "near k = (0.2, 0.3, −0.24)", "distance_to_the_next_conduction_band_eV": 0.4, "hole_mass_mₑ": 5.8, "hole_masses_by_direction_mₑ": {"at 19° from [10−1]": 2.5, "at 23° from [110]": 13, "at 16° from [1−11]": 22}, "hole_density_of_states_mass_mₑ": 9.3, "effective_density_of_valence_states_at_300_K_per_cm3": 7.1e+20, "valence_top_at": "near k = (0.11, 0.02, 0.22)", "distance_to_the_next_valence_band_eV": 0.02}, "structure": {"cell": {"a": 4.773, "b": 6.306, "c": 9.016, "alpha": 75.2, "beta": 89.53, "gamma": 78.42}, "sites": [["C", "2i", 0.0582, 0.2965, 0.3068], ["C", "2i", 0.0678, 0.8147, 0.8048], ["C", "2i", 0.1758, 0.1017, 0.1028], ["C", "2i", 0.1824, 0.6071, 0.6037], ["H", "2i", 0.0888, 0.5766, 0.1553], ["H", "2i", 0.1421, 0.9617, 0.7354], ["H", "2i", 0.2053, 0.1642, 0.3889], ["H", "2i", 0.4542, 0.6251, 0.8559], ["H", "2i", 0.4667, 0.693, 0.4615], ["H", "2i", 0.4599, 0.1034, 0.8749], ["O", "2i", 0.1826, 0.1771, 0.9631], ["O", "2i", 0.213, 0.4566, 0.2319], ["O", "2i", 0.2545, 0.4058, 0.615], ["O", "2i", 0.2785, 0.6662, 0.9083], ["O", "2i", 0.3024, 0.7618, 0.5177], ["O", "2i", 0.3748, 0.9476, 0.1874]], "relaxed_in": "r²SCAN+rVV10", "starting_structure": "a measured one from the Crystallography Open Database"}, "ground_state": {"method": "r²SCAN+rVV10", "program": "dft", "energy_above_hull_meV_per_atom": 125, "magnetic_order": "none"}, "notes_on_the_results": {"notes": ["The remaining notes are on the crystal's structure and ground state.", "Its volume ends 7% smaller than in the measured structure from which it began. The calculation leaves out thermal and zero-point expansion."], "on_the_method": {"known_error": "We have no test on crystals of molecules or on bands as narrow as its holes', whose masses depend strongly on the functional, and whose real carriers often hop as small polarons."}}, "run_times": {"this_property": ["r²SCAN+rVV10 single point with band energies, 6 runs (32 atoms, 40 k-points): from 7 s (bands at 2 k-points) to 16 s (bands at 270 k-points) on 16 vCPUs, summing to 78 s.", "BoltzTraP2, band interpolation and Boltzmann transport (32 atoms, 4 bands, 643 irreducible k-points): 9 s on 4 vCPUs (AMD EPYC).", "Together these used 21 vCPU-minutes."]}}